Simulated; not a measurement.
{"formula": "(C4H10O2N)Cl·H2O", "space_group": "P1", "property": "band gap under pressure", "method": {"name": "r²SCAN+rVV10, from cells of slightly less and more volume with the shape and atoms relaxed, at 0 K", "program": "dft", "known_error": "In our tests of r²SCAN on nine mostly stiff crystals without moments, the gap's dE/d ln V was on average 1.0 eV from the measured one and its dE/dP 7 meV per GPa, though a soft crystal's error per GPa can be many times that."}, "notes": ["Its molecules, chains or layers are only weakly bound to one another, so the modulus, and any slope per GPa, is rough.", "The remaining notes are on the crystal's structure and ground state.", "In a crystal of molecules, the gap in r²SCAN+rVV10 was typically 35 to 45% narrower than by G₀W₀ in our tests."], "values": {"gap_slope_with_pressure_meV_per_GPa": 87.0, "gap_slope_with_log_volume_eV": -1.28, "least_direct_gap_slope_with_log_volume_eV": -1.06, "hydrostatic_bulk_modulus_GPa": 14.7}, "structure": {"cell": {"a": 4.874, "b": 5.87, "c": 6.591, "alpha": 104.25, "beta": 92.43, "gamma": 95.29}, "sites": [["C", "1a", 0, 0, 0], ["C", "1a", 0.0424, 0.8897, 0.7714], ["C", "1a", 0.2434, 0.9758, 0.1403], ["C", "1a", 0.4457, 0.7383, 0.3303], ["H", "1a", 0.0592, 0.7019, 0.7487], ["H", "1a", 0.1346, 0.3302, 0.5545], ["H", "1a", 0.154, 0.3374, 0.9861], ["H", "1a", 0.2301, 0.9736, 0.7248], ["H", "1a", 0.3689, 0.6057, 0.409], ["H", "1a", 0.5236, 0.9034, 0.4422], ["H", "1a", 0.6062, 0.6734, 0.2276], ["H", "1a", 0.8139, 0.3292, 0.5386], ["H", "1a", 0.8077, 0.2918, 0.9542], ["H", "1a", 0.8106, 0.9222, 0.0483], ["H", "1a", 0.8668, 0.9117, 0.6725], ["H", "1a", 0.9667, 0.3257, 0.1957], ["O", "1a", 0.2124, 0.7777, 0.2042], ["O", "1a", 0.4444, 0.1206, 0.1841], ["O", "1a", 0.9726, 0.2942, 0.4554], ["N", "1a", 0.9802, 0.258, 0.0355], ["Cl", "1a", 0.5035, 0.4241, 0.7776]], "relaxed_in": "r²SCAN+rVV10", "starting_structure": "a measured one from the Crystallography Open Database"}, "ground_state": {"method": "r²SCAN+rVV10", "program": "dft", "energy_above_hull_meV_per_atom": 123, "band_gap_eV": 5.48, "magnetic_order": "none"}, "notes_on_the_results": {"notes": ["With 2% less and more volume (steps of 0.02 in ln V), and the shape and atoms relaxed, the pressure changes by +0.32 and −0.27 GPa, which is a bulk modulus of 14.7 GPa. Each 1% of volume changes a by 0.21%, b by 0.44% and c by 0.27%, and the angles too.", "The r²SCAN+rVV10 gap changes by +25 meV when squeezed and by −26 meV when stretched, so dE/d ln V is −1.28 eV and dE/dP is 87.0 meV per GPa.", "The least direct gap changes by +21 meV when squeezed and by −22 meV when stretched, so its dE/d ln V is −1.06 eV and its dE/dP is 72.2 meV per GPa.", "The remaining notes are on the crystal's structure and ground state.", "Its volume ends 6% smaller than in the measured structure from which it began. The calculation leaves out thermal and zero-point expansion."]}, "run_times": {"this_property": ["r²SCAN+rVV10 relaxation in a fixed cell, 11 runs (21 atoms, 240 k-points): from 12 s (1 step) to 66 s (9 steps) on 16 vCPUs, summing to 6.9 min.", "r²SCAN+rVV10 single point with band energies, 3 runs (21 atoms, bands at 108 k-points): from 7 s (54 k-points) to 13 s (60 k-points) on 16 vCPUs (Intel Xeon), summing to 29 s.", "Together these used 2.0 vCPU-hours."]}}